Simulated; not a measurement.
{"formula": "SiC", "space_group": "P6_3mc", "property": "point defect", "of": {"defect": "Ge on Si's site", "site": ["Si", "2b", "1/3", "2/3", 0.2501]}, "method": {"name": "HSE06 supercell at one k-point, with the atoms relaxed from where r²SCAN left them after a search in PBEsol, and corrected for its size, with r²SCAN's changes of energy in a larger supercell of 184 atoms", "program": "VASP 6.6.1, with our DFT code for the band gap and the permittivities, and pydefect 0.10.1 for the correction", "known_error": "This sort of defect wasn't checked systematically, but donors' levels deeper than 0.1 eV were 0.3 eV from measured ones on average, and anion vacancies' 0.5 eV; those tests had no larger supercell and no relaxation in the hybrid. This method failed a later check on impurities of many sorts, though it would have passed without the cases in Ge. It missed 11 of 52 measured levels, and we allowed at most a fifth. With each missed one put at a band edge, it was off by 17% of the gap on average, and a guess of mid-gap by 24%. That leaves out 54 more, which it hadn't settled or hadn't been run for. Of the 33 in hosts other than Ge it missed 2, and was off by 9%, against that guess's 24%."}, "notes": ["An electron that might trap itself beside it wasn't sought. Only the nearest neighbours are listed, so longer bonds may be left out. An element's sites are numbered in the order in which the structure lists them.", "The remaining notes are on the crystal's structure and ground state.", "A crystal with this formula and space group has been made, but this one began from another, predicted structure, and needn't have the same arrangement of atoms.", "The gap in r²SCAN is typically 20 to 30% too narrow, by our tests."], "caution": "Some of these results are doubtful; see the notes after them.", "values": {"host_band_gap_eV": 3.14, "stable_charges": [0], "transition_levels": []}, "structure": {"cell": {"a": 3.078, "c": 10.076}, "sites": [["Si", "2a", 0, 0, 0], ["Si", "2b", "1/3", "2/3", 0.2501], ["C", "2a", 0, 0, 0.1874], ["C", "2b", "1/3", "2/3", 0.4381]], "relaxed_in": "r²SCAN", "starting_structure": "a calculated one from the Alexandria database"}, "ground_state": {"method": "r²SCAN", "program": "our DFT code", "energy_above_hull_meV_per_atom": 0, "magnetic_order": "none"}, "notes_on_the_results": {"notes": ["Charges from +2 to −2 were calculated, in a supercell of 96 atoms whose images lie 10.1 Å apart. There, at one mean-value k-point, away from Γ, VASP relaxed 30 defect structures with PBEsol, and then, with r²SCAN, the best at each charge that the defect held. A relaxation stops, often at its first step in the second functional, once it is predicted to gain under 4 meV more in the first or 8 meV in the second, and that gain is counted. One that runs out of steps may have up to 50 meV left. The size correction (after Kumagai and Oba) uses a static permittivity of 9.8 to 10.4 by axis. Each of two sites of Si had its own search through the charges. The numbers here are for the site Si2, on which the defect costs least in r²SCAN, to within 0.1 eV, in mid-gap.", "VASP then relaxed the perfect cell and one of the defect's structures in HSE06, on the same lattice. The perfect cell's atoms hardly moved. The valence-band top is the perfect cell's highest level, moved by r²SCAN's step from its k-point to the true top, and the gap of 3.1 eV is HSE06's by our DFT code.", "With r²SCAN, VASP also relaxed the states that are stable or nearly so in a larger supercell, of 184 atoms whose images lie 13.0 Å apart, and corrected them likewise. That changed their energies by 0.00 eV at 0. HSE06 wasn't run in that cell, and its energies at those charges are given the same changes.", "The defect is neutral at every Fermi level, with no level found in the gap. No positive state was found to be stable in the gap. No negative state was found to be stable in the gap.", "Counting from the valence-band top, the study from r²SCAN's energies, in the same gap, has no level in the gap.", "At a charge of 0, it has 4 C at 1.97 Å, where Si had 4 C at 1.89 Å.", "The defect's own relaxation in HSE06 gained 0.00 eV at 0.", "The levels on the other site are only for information, and are from r²SCAN's energies in the first supercell, counted from HSE06's valence-band top. On Si1 it costs 0.04 eV more in mid-gap, and has no level in the gap.", "HSE06 often makes so wide a gap too narrow, by a few tenths of an eV or, in the widest, by over 2 eV, so levels may lie further from one edge or both than is given, and one just inside the true gap may be missed.", "The remaining notes are on the crystal's structure and ground state.", "Another structure of this formula is level with the crystal within the error of its estimate. The estimate rests on a stored DFT result in VASP's r²SCAN, shifted by a fit to the scale of our DFT code's r²SCAN. Only the shift depends on a structure that a learned potential relaxed."]}, "run_times": {"this_property": ["Our DFT code, r²SCAN single point (8 atoms, 192 k-points): 10 s on 4 vCPUs (Intel Xeon).", "Our DFT code, HSE06 single point with band energies (8 atoms, 192 k-points, bands at 2 k-points): 10 s on 16 vCPUs (Intel Xeon).", "Our DFT code, r²SCAN single point with band energies (8 atoms, 300 k-points, bands at 4 k-points): 7 s on 4 vCPUs (Intel Xeon).", "Our DFT code, r²SCAN DFPT Γ-point phonons, permittivity and Born charges with their ground state (8 atoms, 192 k-points, 192-point k-mesh for the density and further k-points of its own for the field's response): 13 s on 16 vCPUs (Intel Xeon).", "pydefect, finite-size charge corrections, 28 runs: 2 to 3 s each on 4 vCPUs (AMD EPYC), summing to 68 s.", "Its runs, timed or not, include those on the perfect crystal, and the semilocal search for the defect's structures."]}}